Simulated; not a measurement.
{"formula": "C24H32CoN10O10", "space_group": "P-1", "property": "relaxed structure and formation energy", "method": {"name": "r²SCAN+rVV10", "program": "dft", "known_error": "On molecular and organic crystals with hydrogen in our tests, none with a Hubbard U, it put 14 formation energies 0.1 eV per atom below their measured enthalpies, and made volumes 5% too small, on average. Its competing phases and elements may have used any of our builds. Put on one zero, their energies agreed within 0.13 meV per atom in nine of ten, but about one magnetic run in fifty ended in another state."}, "notes": ["The hull is built from a list of measured and predicted phases of these elements, in the same method. Most of those were relaxed by a learned potential and then loosely by DFT, which in a few left the potential's cell as it was.", "In our tests the cohesive energies of 22 transition metals missed by 0.4 eV per atom on average, and a compound carries its elements' errors in proportion.", "The formation energy leaves out zero-point energy, which matters with so much hydrogen, and in our tests those of compounds rich in N–H bonds lay 0.06 to 0.19 eV per atom below their measured enthalpies.", "The cohesive energy is relative to free atoms, and not to free molecules.", "An organic compound can lie far above the hull and still keep, since its bonds change only over high barriers.", "The groups are judged by their atoms' distances, and leave out bonds to metals.", "A label such as C1 counts that element's sites, in the structure's order.", "The formation energy is relative to ferromagnetic fcc Co (lower in r²SCAN+rVV10 than its usual form), graphite, O₂ molecules, N₂ molecules and H₂ molecules.", "Our list of phases has no other structure of this formula, so none was compared.", "Without a U, the gap in r²SCAN+rVV10 of a compound with moments on an open d shell can be several times too narrow.", "r²SCAN+rVV10 can choose the wrong magnetic order, or give one to a crystal that really has none."], "caution": "Some of these results are doubtful; see the notes after them.", "structure": {"cell": {"a": 8.658, "b": 9.212, "c": 9.747, "alpha": 104.32, "beta": 101.46, "gamma": 106.99}, "sites": [["Co", "1a", 0, 0, 0], ["C", "2i", 0.0669, 0.5167, 0.3509], ["C", "2i", 0.1158, 0.5817, 0.731], ["C", "2i", 0.1405, 0.6749, 0.3567], ["C", "2i", 0.1662, 0.4511, 0.4273], ["C", "2i", 0.1979, 0.3845, 0.0605], ["C", "2i", 0.287, 0.8413, 0.0994], ["C", "2i", 0.3098, 0.7584, 0.4346], ["C", "2i", 0.3332, 0.544, 0.5035], ["C", "2i", 0.3377, 0.2348, 0.1062], ["C", "2i", 0.3613, 0.0906, 0.1165], ["C", "2i", 0.366, 0.4785, 0.1071], ["C", "2i", 0.4596, 0.9079, 0.1585], ["O", "2i", 0.0256, 0.9559, 0.7803], ["O", "2i", 0.1678, 0.7274, 0.7397], ["O", "2i", 0.2056, 0.5119, 0.7847], ["O", "2i", 0.2349, 0.2127, 0.7157], ["O", "2i", 0.2539, 0.1119, 0.4296], ["N", "2i", 0.1808, 0.2323, 0.0604], ["N", "2i", 0.226, 0.9562, 0.0735], ["N", "2i", 0.4063, 0.6946, 0.5062], ["N", "2i", 0.453, 0.3814, 0.1355], ["N", "2i", 0.4958, 0.9339, 0.8319], ["H", "2i", 0.0847, 0.0774, 0.297], ["H", "2i", 0.0687, 0.8673, 0.7592], ["H", "2i", 0.0687, 0.7334, 0.3015], ["H", "2i", 0.0902, 0.4171, 0.0263], ["H", "2i", 0.1139, 0.3308, 0.4309], ["H", "2i", 0.1589, 0.1317, 0.7443], ["H", "2i", 0.2073, 0.3095, 0.7423], ["H", "2i", 0.2055, 0.7188, 0.0737], ["H", "2i", 0.2419, 0.1435, 0.5296], ["H", "2i", 0.3686, 0.1823, 0.4385], ["H", "2i", 0.3695, 0.8815, 0.4394], ["H", "2i", 0.4112, 0.4957, 0.5661], ["H", "2i", 0.3735, 0.8494, 0.7958], ["H", "2i", 0.4315, 0.6024, 0.1214], ["H", "2i", 0.4157, 0.5863, 0.8342], ["H", "2i", 0.4469, 0.1413, 0.8052]], "relaxed_in": "r²SCAN+rVV10", "before_relaxation": {"source": "a measured one from the Crystallography Open Database", "space_group": "P-1", "cell": {"a": 8.749, "b": 9.413, "c": 10.296, "alpha": 105.3, "beta": 101.33, "gamma": 107.63}, "sites": [["Co", "1a", 0, 0, 0], ["C", "2i", 0.0661, 0.5268, 0.3497], ["C", "2i", 0.1173, 0.5727, 0.7303], ["C", "2i", 0.1397, 0.6818, 0.3557], ["C", "2i", 0.1645, 0.4658, 0.4225], ["C", "2i", 0.202, 0.3837, 0.0601], ["C", "2i", 0.2894, 0.8531, 0.1015], ["C", "2i", 0.3083, 0.7661, 0.4301], ["C", "2i", 0.3303, 0.5596, 0.4954], ["C", "2i", 0.3373, 0.2387, 0.1053], ["C", "2i", 0.3612, 0.0965, 0.1167], ["C", "2i", 0.3672, 0.4771, 0.1083], ["C", "2i", 0.4594, 0.9212, 0.1566], ["O", "2i", 0.0293, 0.9472, 0.7914], ["O", "2i", 0.1678, 0.7172, 0.7456], ["O", "2i", 0.2062, 0.5037, 0.7749], ["O", "2i", 0.2313, 0.1993, 0.7151], ["O", "2i", 0.2438, 0.1208, 0.4325], ["N", "2i", 0.1829, 0.2334, 0.0582], ["N", "2i", 0.2272, 0.9637, 0.0762], ["N", "2i", 0.4044, 0.7075, 0.4994], ["N", "2i", 0.4531, 0.3839, 0.1371], ["N", "2i", 0.497, 0.9238, 0.8344], ["H", "2i", 0.0638, 0.0728, 0.2726], ["H", "2i", 0.0705, 0.879, 0.778], ["H", "2i", 0.0771, 0.7286, 0.3106], ["H", "2i", 0.1147, 0.4166, 0.0324], ["H", "2i", 0.1193, 0.3626, 0.4222], ["H", "2i", 0.1752, 0.1437, 0.7526], ["H", "2i", 0.2165, 0.2868, 0.7328], ["H", "2i", 0.2249, 0.7474, 0.0836], ["H", "2i", 0.239, 0.138, 0.5], ["H", "2i", 0.3518, 0.1745, 0.4387], ["H", "2i", 0.3572, 0.8693, 0.4317], ["H", "2i", 0.3944, 0.5172, 0.5449], ["H", "2i", 0.3969, 0.8526, 0.8032], ["H", "2i", 0.4135, 0.5841, 0.1198], ["H", "2i", 0.4396, 0.5872, 0.8308], ["H", "2i", 0.4683, 0.128, 0.817]]}}, "values": {"formation_energy_eV_per_atom": -0.375, "energy_above_hull_meV_per_atom": 156, "cohesive_energy_eV_per_atom": 4.81, "band_gap_eV": 1.88, "gap_is_direct": false, "least_direct_gap_eV": 1.89, "density_g_per_cm3": 1.64, "volume_Å3_per_atom": 8.95, "magnetic_order": "ferromagnetic", "kind_of_order_is_decided_in_this_method": false, "net_moment_μB_per_formula_unit": 3.0, "covalent_groups_of_non_metals_per_formula_unit": {"C6H4NO2": 2, "C6H6N4": 2, "H2O": 6}, "dimensions_of_bonding": 0, "is_polar": false, "nearest_neighbours_Å": {"O–H": 0.98, "N–H": 1.04, "C–H": 1.07, "C–O": 1.26, "C–N": 1.33, "C–C": 1.37, "Co–N": 2.1}, "neighbours": {"Co": "4 N (2 at 2.10 and 2 at 2.13 Å) and 2 O at 2.15 Å [CoN₄O₂ octahedron, angles 80 to 100°]", "C1": "3 C (2 at 1.39 and 1 at 1.50 Å)", "C2": "2 O at 1.26 Å (125° apart) and 1 C at 1.50 Å", "C3 and C4": "1 H at 1.08 Å and 2 C at 1.38 to 1.39 Å (C–C–C 119°)", "C5, C6, C7, C8, C11 and C12": "1 H at 1.07 to 1.09 Å, 1 N at 1.34 to 1.37 Å and 1 C at 1.37 to 1.39 Å (N–C–C 106 to 123°)", "C9 and C10": "2 N at 1.33 to 1.35 Å and 1 C at 1.43 Å", "O1": "2 H at 0.99 and 1.00 Å (107° apart) and 1 Co at 2.15 Å", "O2 and O3": "1 C at 1.26 Å", "O4 and O5": "2 H at 0.98 to 0.99 Å (105 to 107° apart)", "N1 and N2": "2 C at 1.33 to 1.37 Å (105 to 106° apart) and 1 Co at 2.10 to 2.13 Å", "N3": "2 C at 1.34 Å (118° apart)", "N4 and N5": "1 H at 1.04 to 1.05 Å and 2 C at 1.34 to 1.37 Å (C–N–C 107°)", "H1 and H2": "1 O at 0.99 to 1.00 Å, facing 1 O at 1.64 to 1.74 Å (O–H···O 173°)", "H3, H4, H5, H8, H11, H12, H14 and H16": "1 C at 1.07 to 1.09 Å", "H6, H7 and H9": "1 O at 0.98 Å, facing 1 O at 1.79 to 1.85 Å (O–H···O 166 to 176°)", "H10": "1 O at 0.99 Å, facing 1 N at 1.83 Å (O–H···N 167°)", "H13 and H15": "1 N at 1.04 to 1.05 Å, facing 1 O at 1.66 to 1.70 Å (N–H···O 173 to 174°)"}, "lowest_mixture_of_other_formulas": [{"formula": "NH4CH2O2N", "space_group": "Ibam", "share_of_atoms": 0.643, "formation_energy_eV_per_atom": -0.731, "structure_is_from": "the Materials Project"}, {"formula": "C", "share_of_atoms": 0.253}, {"formula": "NH3·H2O", "space_group": "Pbca", "share_of_atoms": 0.091, "formation_energy_eV_per_atom": -0.675}, {"formula": "Co", "share_of_atoms": 0.013}], "energy_above_that_mixture_meV_per_atom": 156}, "measured": ["Measured at an unlisted temperature: a = 8.749 Å, b = 9.413 Å, c = 10.296 Å, α = 105.30°, β = 101.33° and γ = 107.63° (Inorganic Chemistry, 2004; COD 4311922). The relaxed volume is 7.3% smaller. In the measured cell, the relaxed fractional coordinates put every atom but H within 0.20 Å of its measured place, and every H within 0.38 Å. A measured place of H is often rough, above all where it was found with X-rays, which hardly see H and put it too near the atom that it is bonded to."], "notes_on_the_results": {"notes": ["DFT reaches this structure both by itself and after a learned potential has taken the relaxation's first steps. No distortion of lower symmetry was looked for, except any that an order of spins or orbitals brings, so the crystal may be unstable against one.", "Its volume ends 7% smaller than in the measured structure from which it began. The calculation leaves out thermal and zero-point expansion.", "The strongest bonds, judged by their lengths, form separate CoC₁₂O₂N₈H₁₆, C₆H₄O₂N and H₂O groups, and the shortest contact between those is O–H at 1.64 Å. Between atoms other than H it is O–O at 2.64 Å.", "The magnetic order is undecided, since the lowest states are too close to rank with confidence. The spins lie 8.7 Å or more apart and hardly couple, so they would be paramagnetic at all but the lowest temperatures.", "The band gap is indirect, from the zone-boundary point k = (0, 0.5, 0) to the zone-boundary point k = (0.5, −0.5, 0). Both edges of the gap belong to the minority spin. The least direct gap within one spin lies at Γ. Here k is in the reciprocal axes of the conventional cell."]}, "run_times": {"relaxation_and_ground_state": ["The learned potential PET-OMat, first guess at the structure, which DFT may not use (77 atoms): 40 s on 4 vCPUs (AMD EPYC).", "r²SCAN+rVV10 single point, 18 runs: from 12 s (154 atoms, 6 k-points, spin-polarised, light settings) to 3.5 min (77 atoms, 64 k-points, spin-polarised) on 16 vCPUs, summing to 13 min.", "r²SCAN+rVV10 relaxation, 8 runs (spin-polarised): from 24 s (77 atoms, 18 k-points, 2 steps) to 3.0 min (154 atoms, 32 k-points, 2 steps) on 16 vCPUs, summing to 12 min.", "r²SCAN+rVV10 single point with band energies, 2 runs (77 atoms, 64 k-points, spin-polarised): 1.7 min (bands at 77 k-points) and 1.7 min (bands at 89 k-points) on 16 vCPUs (AMD EPYC).", "Together these used 7.8 vCPU-hours."]}}